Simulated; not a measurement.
{"formula": "HfPt6Sb", "space_group": "P4/mmm", "property": "relaxed structure and formation energy", "method": {"name": "r²SCAN", "program": "our DFT code", "known_error": "On alloys and other crystals with few anions or none in our tests, it missed measured formation enthalpies by 0.05 eV per atom and volumes by 1.5% on average. Its competing phases and elements may have used any of our builds. Put on one zero, their energies agreed within 0.13 meV per atom in nine of ten, but about one magnetic run in fifty ended in another state."}, "notes": ["A learned potential took the relaxation's first steps, and DFT finished it. No distortion of lower symmetry was looked for, except any that an order of spins or orbitals brings, so the crystal may be unstable against one.", "The values with spin–orbit coupling rest on a further run, with no atom moved. All the others leave it out. In our tests on six compounds, our DFT code and VASP differed by 0.01 eV per atom on average in the coupling's effect on the formation energy.", "The hull is built from a list of measured and predicted phases of these elements, in the same method. Most of those were relaxed by a learned potential and then loosely by DFT, which in a few left the potential's cell as it was.", "In our tests the cohesive energies of 22 transition metals missed by 0.4 eV per atom on average, and a compound carries its elements' errors in proportion.", "The states at the Fermi level are averaged over about 0.1 eV.", "A label such as Pt1 counts that element's sites, in the structure's order.", "The formation energy is relative to hcp Hf, fcc Pt and rhombohedral Sb.", "Our list of phases has no other structure of this formula, so none was compared."], "values": {"formation_energy_eV_per_atom": -0.639, "energy_above_hull_meV_per_atom": 74, "cohesive_energy_eV_per_atom": 6.01, "band_gap_eV": 0.0, "states_at_fermi_level_per_eV_per_atom": 0.41, "unenhanced_sommerfeld_coefficient_mJ_per_K2_per_mol_of_atoms": 0.97, "density_g_per_cm3": 18.61, "volume_Å3_per_atom": 16.4, "magnetic_order": "none", "formation_energy_with_spin_orbit_eV_per_atom": -0.604, "band_gap_with_spin_orbit_eV": 0.0, "states_at_fermi_level_with_spin_orbit_per_eV_per_atom": 0.43, "dimensions_of_bonding": 3, "is_polar": false, "nearest_neighbours_Å": {"Hf–Pt": 2.81, "Pt–Pt": 2.81, "Pt–Sb": 2.84}, "neighbours": {"Hf": "12 Pt (8 at 2.81 and 4 at 2.84 Å) [cuboctahedron]", "Pt1": "8 Pt at 2.81 Å and 4 Hf at 2.84 Å [cuboctahedron]", "Pt2": "4 Sb at 2.84 Å and 8 Pt at 2.90 Å [cuboctahedron]", "Pt3": "2 Hf at 2.81 Å, 8 Pt (2 at 2.81, 4 at 2.84 and 2 at 2.90 Å) and 2 Sb at 2.90 Å [cuboctahedron]", "Sb": "12 Pt (4 at 2.84 and 8 at 2.90 Å) [cuboctahedron]"}, "lowest_mixture_of_other_formulas": [{"formula": "HfPt3", "space_group": "P6_3/mmc", "share_of_atoms": 0.45, "formation_energy_eV_per_atom": -1.15, "structure_is_from": "the Materials Project"}, {"formula": "Pt5Sb2", "space_group": "Cmcm", "share_of_atoms": 0.438, "formation_energy_eV_per_atom": -0.302, "structure_is_by_analogy": true}, {"formula": "HfPt8", "space_group": "I4/mmm", "share_of_atoms": 0.113, "formation_energy_eV_per_atom": -0.561, "structure_is_by_analogy": true}], "energy_above_that_mixture_meV_per_atom": 74}, "structure": {"cell": {"a": 4.02, "c": 8.117}, "sites": [["Hf", "1a", 0, 0, 0], ["Pt", "1c", 0.5, 0.5, 0], ["Pt", "1d", 0.5, 0.5, 0.5], ["Pt", "4i", 0, 0.5, 0.2421], ["Sb", "1b", 0, 0, 0.5]], "relaxed_in": "r²SCAN", "before_relaxation": {"source": "a calculated one from the Alexandria database", "space_group": "P4/mmm", "cell": {"a": 4.054, "c": 8.164}, "sites": [["Hf", "1a", 0, 0, 0], ["Pt", "1c", 0.5, 0.5, 0], ["Pt", "1d", 0.5, 0.5, 0.5], ["Pt", "4i", 0, 0.5, 0.2416], ["Sb", "1b", 0, 0, 0.5]]}}, "notes_on_the_results": {"notes": ["No lower state came from starting with parallel spins."]}, "run_times": {"relaxation_and_ground_state": ["The learned potential PET-MAD, first guess at the structure, which DFT may not use (8 atoms): 12 s on 4 vCPUs (AMD EPYC).", "Our DFT code, r²SCAN single point, 5 runs (8 atoms): from 8 s (216 k-points, light settings) to 20 s (648 k-points) on 4 vCPUs (AMD EPYC), summing to 67 s.", "Our DFT code, r²SCAN relaxation (8 atoms, 294 k-points, 4 steps): 17 s on 4 vCPUs (AMD EPYC).", "Our DFT code, r²SCAN single point with band energies (8 atoms, 384 k-points, bands at 160 k-points): 13 s on 4 vCPUs (AMD EPYC).", "Our DFT code, r²SCAN single point with density of states (8 atoms, 144 k-points, 1,152-point k-mesh for the density of states): 12 s on 4 vCPUs (AMD EPYC).", "Our DFT code, r²SCAN+SOC single point with density of states (8 atoms, 144 k-points, 1,152-point k-mesh for the density of states): 25 s on 16 vCPUs (AMD EPYC).", "Together these used 15 vCPU-minutes."]}}